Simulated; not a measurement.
{"formula": "BiCu2GaSe4", "space_group": "I-42m", "property": "piezoelectric response", "method": {"name": "r²SCAN+rVV10, from the Berry phases and stresses of strained cells, the Born charges and the vibrations at Γ, at 0 K, with the response to a field in r²SCAN", "program": "dft", "known_error": "In our tests of r²SCAN on three crystals like wurtzite, d₃₃ was 2 to 20% from the measured one, and a soft crystal's coefficients, or those whose electrons' and atoms' parts largely cancel, can be much further off."}, "notes": ["The coefficients are the independent ones of one domain, in Voigt's notation, with x along a and y in the plane of a and b. e is for a held strain, and d for a free crystal. Both change sign in the inverted crystal.", "The values leave out spin–orbit coupling.", "The remaining notes are on the crystal's structure and ground state.", "The ground state's two gaps alone don't show whether spin–orbit coupling has inverted the bands.", "r²SCAN+rVV10 puts Cu's and Ag's filled d levels too high, so such a compound's gap is typically 0.6 to 1.1 eV too narrow, and can close.", "With spin–orbit coupling a gap in r²SCAN+rVV10 is usually too narrow, unless the bands are inverted, so it needn't be nearer the real one than the gap without."], "values": {"largest_longitudinal_e_C_per_m2": null, "largest_longitudinal_d_pC_per_N": null, "largest_shear_d_pC_per_N": null, "size_of_hydrostatic_d_pC_per_N": null, "largest_longitudinal_g_mV_m_per_N": null, "largest_thickness_coupling_k2_percent": null, "largest_shear_thickness_coupling_k2_percent": null, "largest_clamped_film_e31f_C_per_m2": null, "largest_harvesting_figure_GPa": null, "e_C_per_m2": null, "d_pC_per_N": null}, "structure": {"cell": {"a": 5.908, "c": 11.109}, "sites": [["Bi", "2a", 0, 0, 0], ["Cu", "4d", 0, 0.5, 0.25], ["Ga", "2b", 0, 0, 0.5], ["Se", "8i", 0.2191, 0.2191, 0.3574]], "relaxed_in": "r²SCAN+rVV10", "starting_structure": "a calculated one from the Alexandria database"}, "ground_state": {"method": "r²SCAN+rVV10", "program": "dft", "energy_above_hull_meV_per_atom": 89, "magnetic_order": "none"}, "notes_on_the_results": {"notes": ["No reliable coefficients were found. With the atoms free, the lowest eigenvalue of the elastic constants, which counts a shear's constant twice, is −6.1 GPa. That rests on the vibration at 30 cm⁻¹, a small error in which would change it greatly, so the calculation can't tell whether the crystal is mechanically stable. The lowest eigenvalue belongs to the strain ε₄, with x along a and y in the plane of a and b. What the strained cells gave in r²SCAN+rVV10 follows. Those numbers are for a cell that is held in this shape, and don't count as results. Elastic constants, with the atoms free and no field: C₁₁ = 82.5, C₁₂ = 63.5, C₁₃ = 55.1, C₃₃ = 70.6, C₄₄ = −3.0 and C₆₆ = 7.0 GPa. Piezoelectric stress coefficients, with x along a and y in the plane of a and b: e₁₄ = 1.17 and e₃₆ = 0.22 C/m²."]}, "run_times": {"this_property": ["r²SCAN+rVV10 finite-difference Γ-point phonons with their ground state (8 atoms, 147 k-points): 31 s on 16 vCPUs (AMD EPYC).", "r²SCAN DFPT permittivity and Born charges with their ground state (8 atoms, 147 k-points, further k-points of its own for the field's response): 32 s on 16 vCPUs (Intel Xeon).", "r²SCAN+rVV10 single point with Berry-phase polarisation (8 atoms, 8×8×8 k-mesh): 38 s on 4 vCPUs (Intel Xeon).", "r²SCAN+rVV10 single point with Berry-phase polarisation, 4 runs (8 atoms, 8×8×8 k-mesh): 11 to 60 s each on 16 vCPUs, summing to 2.1 min.", "Together these used 53 vCPU-minutes."]}}